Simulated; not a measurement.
{"formula": "BaSrCuTe3", "space_group": "Cmcm", "property": "relaxed structure and formation energy", "method": {"name": "r²SCAN+rVV10", "program": "dft"}, "notes": ["A learned potential took the relaxation's first steps, and DFT finished it. No distortion of lower symmetry was looked for, except any that an order of spins or orbitals brings, so the crystal may be unstable against one.", "The values with spin–orbit coupling rest on a further run, with no atom moved. All the others leave it out.", "The hull is built from a list of measured and predicted phases of these elements, in the same method. Most of those were relaxed by a learned potential and then loosely by DFT, which in a few left the potential's cell as it was.", "In our tests the cohesive energies of 22 transition metals missed by 0.4 eV per atom on average, and a compound carries its elements' errors in proportion.", "The states at the Fermi level are averaged over about 0.1 eV.", "A label such as Te1 counts that element's sites, in the structure's order.", "The formation energy is relative to bcc Ba, fcc Sr (ferromagnetic in r²SCAN+rVV10, unlike the real metal; the moments lower that metal by about 8 meV per Sr atom), fcc Cu and trigonal Te.", "Our list of phases has no other structure of this formula, so none was compared."], "structure": {"cell": {"a": 4.571, "b": 13.893, "c": 12.552}, "sites": [["Ba", "4c", 0, 0.2556, 0.25], ["Sr", "4a", 0, 0, 0], ["Cu", "4c", 0, 0.5443, 0.25], ["Te", "4c", 0, 0.95, 0.25], ["Te", "8f", 0, 0.3457, 0.5765]], "relaxed_in": "r²SCAN+rVV10", "before_relaxation": {"source": "a calculated one from the Alexandria database", "space_group": "Cmcm", "cell": {"a": 4.614, "b": 14.104, "c": 12.71}, "sites": [["Ba", "4c", 0, 0.254, 0.25], ["Sr", "4a", 0, 0, 0], ["Cu", "4c", 0, 0.5433, 0.25], ["Te", "4c", 0, 0.9488, 0.25], ["Te", "8f", 0, 0.3468, 0.5773]]}}, "values": {"formation_energy_eV_per_atom": -1.313, "energy_above_hull_meV_per_atom": 97, "cohesive_energy_eV_per_atom": 3.95, "band_gap_eV": 0.0, "states_at_fermi_level_per_eV_per_atom": 0.52, "unenhanced_sommerfeld_coefficient_mJ_per_K2_per_mol_of_atoms": 1.21, "density_g_per_cm3": 5.59, "volume_Å3_per_atom": 33.21, "magnetic_order": "none", "formation_energy_with_spin_orbit_eV_per_atom": -1.316, "band_gap_with_spin_orbit_eV": 0.0, "states_at_fermi_level_with_spin_orbit_per_eV_per_atom": 0.48, "dimensions_of_bonding": 3, "is_polar": false, "nearest_neighbours_Å": {"Cu–Te": 2.63, "Sr–Te": 3.21, "Ba–Te": 3.46}, "neighbours": {"Ba": "9 Te (6 at 3.46 to 3.54 and 3 at 4.25 to 4.29 Å) and 3 Cu (2 at 3.72 and 1 at 4.01 Å)", "Sr": "6 Te (2 at 3.21 and 4 at 3.28 Å) [SrTe₆ octahedron, angles 82 to 98°]", "Cu": "4 Te (2 at 2.63 and 2 at 2.66 Å) [CuTe₄ tetrahedron, angles 107 to 120°]", "Te1": "2 Cu at 2.63 Å (120° apart), 2 Sr at 3.21 Å and 2 Ba at 3.54 Å", "Te2": "1 Cu at 2.66 Å, 2 Sr at 3.28 Å and 3 Ba (2 at 3.46 and 1 at 4.29 Å)"}, "shortest_distances_of_other_pairs_Å": {"Sr–Cu": 3.93}, "lowest_mixture_of_other_formulas": [{"formula": "SrTe", "space_group": "Fm-3m", "share_of_atoms": 0.333, "formation_energy_eV_per_atom": -2.04, "structure_is_from": "the Materials Project"}, {"formula": "Cu5Te4", "space_group": "Pmm2", "share_of_atoms": 0.3, "formation_energy_eV_per_atom": -0.076, "structure_is_from": "our own calculations"}, {"formula": "BaTe", "space_group": "Fm-3m", "share_of_atoms": 0.267, "formation_energy_eV_per_atom": -2.114, "structure_is_from": "the Materials Project"}, {"formula": "BaTe2", "space_group": "I4/mcm", "share_of_atoms": 0.1, "formation_energy_eV_per_atom": -1.433, "structure_is_from": "the Materials Project"}], "energy_above_that_mixture_meV_per_atom": 97}, "notes_on_the_results": {"notes": ["Through its 9 Te, Ba shares faces with 2 Ba, 2 Sr and 2 Cu, edges with 4 Ba, 4 Sr and 1 Cu, and corners with 4 Ba, 4 Sr and 4 Cu. Through its 6 Te, Sr shares faces with 2 Ba, edges with 4 Ba, 2 Sr and 4 Cu, and corners with 4 Ba and 2 Sr (Sr–Te–Sr 155°). Through its 4 Te, Cu shares faces with 2 Ba, edges with 1 Ba and 4 Sr, and corners with 4 Ba and 2 Cu (Cu–Te–Cu 120°).", "No lower state came from starting with parallel or opposed spins."], "on_the_method": {"known_error": "On compounds with a large volume per atom in our tests, it missed measured formation enthalpies by 0.06 eV per atom and volumes by 1.7% on average. Its competing phases and elements may have used any of our builds. Put on one zero, their energies agreed within 0.13 meV per atom in nine of ten, but about one magnetic run in fifty ended in another state."}}, "run_times": {"relaxation_and_ground_state": ["The learned potential PET-MAD, first guess at the structure, which DFT may not use (12 atoms): 13 s on 4 vCPUs (Intel Xeon).", "r²SCAN+rVV10 single point, 2 runs (12 atoms): 23 s (96 k-points, light settings) and 27 s (24 k-points, spin-polarised) on 4 vCPUs (Intel Xeon).", "r²SCAN+rVV10 single point, 9 runs: from 6 s (12 atoms, 96 k-points, spin-polarised, light settings) to 35 s (24 atoms, 48 k-points, spin-polarised, light settings) on 16 vCPUs, summing to 2.3 min.", "r²SCAN+rVV10 relaxation (12 atoms, 96 k-points, 6 steps): 27 s on 16 vCPUs (Intel Xeon).", "r²SCAN+rVV10 single point with band energies (12 atoms, 108 k-points, bands at 131 k-points): 18 s on 16 vCPUs (AMD EPYC).", "r²SCAN+rVV10 single point with density of states (12 atoms, 81 k-points, 648-point k-mesh for the density of states): 9 s on 16 vCPUs (AMD EPYC).", "r²SCAN+rVV10+SOC single point with density of states (12 atoms, 81 k-points, 648-point k-mesh for the density of states): 45 s on 16 vCPUs (AMD EPYC).", "Together these used 68 vCPU-minutes."]}}